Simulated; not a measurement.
{"formula": "Pr5B2C5", "space_group": "P4/ncc", "property": "optical response and colour of a metal", "method": {"name": "r²SCAN", "program": "our DFT code", "known_error": "In our tests on 21 metals, its reflectance near 633 nm missed the measured one by 4 percentage points in the median, but by 19 to 28 in copper, TiN and AuAl₂, and in an earlier test by 38 in VN."}, "notes": ["The spectrum is that of independent particles, without local fields or spin–orbit coupling. The free electrons' damping isn't calculated, but taken as 0.1 eV. The transitions between bands are smeared by 0.1 eV, and their lifetimes, which would smooth peaks and dips, are left out.", "A reflectance is a flat surface's at normal incidence, and the colour is that of its mirror reflection in daylight. They and ε are means over polarisations. The film is free-standing and has that mean ε, and the sunlight is AM1.5G. The sphere is far smaller than the wavelength, and a value for a range is a mean over photon energy.", "The 4f electrons of Pr are held in the core, so every transition from or to them is missing.", "The lowest plasmon is taken as the first energy at which ε₁ rises through zero with an ε₂ under 2, or under 5 if that zero is sharp. The strongest peak of energy loss can lie far higher. Over 8 eV ε₁ often grazes zero, so the plasmon can be many eV wide, and another zero could have counted. Its energy hasn't been tested against measurement.", "The remaining notes are on the crystal's structure and ground state.", "Pr is calculated as trivalent, with its 4f electrons held in the core, so their moment and levels are left out. Its PAW file is pslibrary's, regenerated with an added f projector that was set by agreement with VASP."], "caution": "The crystal's structure or ground state is in some doubt; see the notes after the results.", "values": {"unscreened_plasma_energy_of_free_electrons_eV": 2.03, "least_unscreened_plasma_energy_over_polarisations_eV": 1.66, "polarisation_of_plasmon_and_onset": "across c", "lowest_plasmon_eV": 12.64, "interband_onset_eV": null, "reflectance_percent": {"450 nm": 30, "550 nm": 31, "633 nm": 33, "650 nm": 34}, "permittivity_at_633_nm": {"ε1": 4.2, "ε2": 9.2}, "interband_ε2": {"0.5 eV": 13, "0.75 eV": 15, "1 eV": 13, "1.25 eV": 12, "1.5 eV": 10, "2 eV": 8.8, "3 eV": 6.2, "5 eV": 7.7}, "colour_CIELAB": {"L*": 63, "a*": 2, "b*": 2, "C*": 3}, "sunlight_absorbed_by_an_opaque_piece_percent": 63, "daylight_through_a_10_nm_film_percent": 47, "width_of_hyperbolic_range_eV": 0.0, "absorption_of_a_small_sphere_in_water_um2_per_um3": {"400 to 700 nm": 14, "700 to 1350 nm": 8.3}, "mean_interband_ε2_from_800_to_2500_nm": 13}, "structure": {"origin_choice": 2, "cell": {"a": 8.692, "c": 11.072}, "sites": [["Pr", "4c", 0.25, 0.25, 0.1441], ["Pr", "16g", 0.0361, 0.6571, 0.1015], ["B", "8f", 0.0939, 0.9061, 0.25], ["C", "4c", 0.25, 0.25, 0.405], ["C", "16g", 0.0506, 0.6455, 0.8707]], "relaxed_in": "r²SCAN", "starting_structure": "a measured one from the Crystallography Open Database"}, "ground_state": {"method": "r²SCAN", "program": "our DFT code", "energy_above_hull_meV_per_atom": 9, "magnetic_order_without_4f_moments": "none"}, "notes_on_the_results": {"notes": ["The free electrons' plasma energy is 2.03 eV (2.2 across c and 1.7 along c). The plasmon is given for light polarised across c, where the crystal conducts best. That polarisation's ε₁ first rises through zero at 0.64 eV, but with an ε₂ of 16 that is too damped to count as a plasmon. The lowest zero that is sharp, or has little loss, is the plasmon at 12.64 eV.", "Up to 8 eV, the mean ε₂ of the transitions between bands has a local peak of 7.8 at 5.2 eV. For light polarised across c, the ε₂ of the transitions between bands is already over 1 at 0.3 eV, the lowest energy that is looked at, so no onset is given. A clear window, in which it stays under 1 just above the plasmon, is looked for only where the plasmon lies under 5 eV.", "At 633 nm, by axis, ε is 4.0 + 6.2i across c and 4.4 + 15i along c. Depending on the polarisation, it reflects 27% across c and 45% along c, a contrast of 18 points.", "The absorption of a small sphere of it in water has no strong, clear peak between 0.5 and 5 eV, but rises to 38 μm² per μm³ by 5 eV. The sphere's plasmon needs ε₁ near −3.5 and a small ε₂.", "From 7.18 eV to 7.56 eV, ε₁ is negative for one polarisation and positive for another, and that is the widest of several such stretches. But to count as hyperbolic it has to be larger in size than ε₂ in both, and no such range is 0.05 eV wide. Within that stretch it comes nearest at 7.44 eV, where ε is −1.1 + 7.3i across c and 0.44 + 6.1i along c.", "The remaining notes are on the crystal's structure and ground state.", "Its volume ends 7% larger than in the measured structure from which it began, which is beyond the usual error."]}, "run_times": {"this_property": ["Our DFT code, r²SCAN single point with independent-particle optics (48 atoms, 72 k-points, 345 empty bands, k·p interpolation between the k-points): 51 min on 16 vCPUs (AMD EPYC)."]}}